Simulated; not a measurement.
{"formula": "C6H6CuN8O4", "space_group": "P2_1/c", "property": "electric field gradients and quadrupole couplings", "method": {"name": "r²SCAN+rVV10", "program": "dft", "known_error": "In our tests on 74 crystals, none a known magnet or with a U, 83 quadrupole couplings lay typically 10% from the measured ones, but small ones can be far off, and in four salts with nearly degenerate d orbitals Fe's Mössbauer splittings were mostly 1.6 to 3 times too large."}, "notes": ["The gradients are for atoms at rest. Vzz is the tensor's principal value of largest size. A coupling is the size of eQVzz/h, for the isotope's tabulated quadrupole moment Q (Stone, IAEA, INDC(NDS)-0833, 2021). A site's number counts its element's sites in the structure's order.", "The gradients are those of the magnetic state, whose order, uneven filling of the orbitals or slight distortion can give a site a gradient or an asymmetry that the structure's symmetry forbids. Where it makes a site's atoms differ, the largest is given. An NQR line leaves out the hyperfine field of that order, which would split it.", "Our tests had no ²H, and no ¹⁴N in a molecule. Where water or a CH₃, NH₃ or NH₄ group turns, a measured coupling is an average, and can be far smaller.", "The remaining notes are on the crystal's structure and ground state.", "Without a U, the gap in r²SCAN+rVV10 of a compound with moments on an open d shell can be several times too narrow.", "r²SCAN+rVV10 can choose the wrong magnetic order, or give one to a crystal that really has none."], "caution": "Some of these results are doubtful; see the notes after them.", "structure": {"cell": {"a": 4.682, "b": 11.796, "c": 9.11, "beta": 101.73}, "sites": [["Cu", "2a", 0, 0, 0], ["C", "4e", 0.1835, 0.2188, 0.0435], ["C", "4e", 0.3212, 0.1718, 0.4986], ["C", "4e", 0.3282, 0.6119, 0.7704], ["O", "4e", 0.0827, 0.2154, 0.1582], ["O", "4e", 0.1822, 0.1385, 0.9498], ["N", "4e", 0.2768, 0.0108, 0.6654], ["N", "4e", 0.3237, 0.5303, 0.6709], ["N", "4e", 0.4271, 0.1001, 0.6273], ["N", "4e", 0.4294, 0.5309, 0.2868], ["H", "4e", 0.1612, 0.6752, 0.7738], ["H", "4e", 0.1579, 0.1246, 0.4194], ["H", "4e", 0.5019, 0.1917, 0.4443]], "relaxed_in": "r²SCAN+rVV10", "starting_structure": "a measured one from the Crystallography Open Database"}, "values": {"sites": {"Cu": {"Vzz_1e21_V_per_m2": -5.5, "asymmetry": 0.52, "Vzz_axis": "at 85° to its shortest bond (to O)", "isotope": "63Cu", "quadrupole_coupling_size_MHz": 29.3, "highest_NQR_line_MHz": 15.3}, "C1": {"Vzz_1e21_V_per_m2": 3.43, "asymmetry": 0.27}, "C2": {"Vzz_1e21_V_per_m2": 4.01, "asymmetry": 0.25}, "C3": {"Vzz_1e21_V_per_m2": -3.13, "asymmetry": 0.51}, "O1": {"Vzz_1e21_V_per_m2": -13.7, "asymmetry": 0.26, "isotope": "17O", "quadrupole_coupling_size_MHz": 8.51, "highest_NQR_line_MHz": 2.52}, "O2": {"Vzz_1e21_V_per_m2": 10.1, "asymmetry": 0.54, "isotope": "17O", "quadrupole_coupling_size_MHz": 6.28, "highest_NQR_line_MHz": 1.79}, "N1": {"Vzz_1e21_V_per_m2": -8.92, "asymmetry": 0.7, "isotope": "14N", "quadrupole_coupling_size_MHz": 4.41, "highest_NQR_line_MHz": 4.08}, "N2": {"Vzz_1e21_V_per_m2": -5.72, "asymmetry": 0.96, "isotope": "14N", "quadrupole_coupling_size_MHz": 2.83, "highest_NQR_line_MHz": 2.8}, "N3": {"Vzz_1e21_V_per_m2": -4.99, "asymmetry": 0.78, "isotope": "14N", "quadrupole_coupling_size_MHz": 2.47, "highest_NQR_line_MHz": 2.33}, "N4": {"Vzz_1e21_V_per_m2": -9.61, "asymmetry": 0.43, "isotope": "14N", "quadrupole_coupling_size_MHz": 4.75, "highest_NQR_line_MHz": 4.07}, "H1": {"Vzz_1e21_V_per_m2": 2.41, "asymmetry": 0.05, "isotope": "2H", "quadrupole_coupling_size_MHz": 0.167, "highest_NQR_line_MHz": 0.127}, "H2": {"Vzz_1e21_V_per_m2": 2.61, "asymmetry": 0.07, "isotope": "2H", "quadrupole_coupling_size_MHz": 0.181, "highest_NQR_line_MHz": 0.138}, "H3": {"Vzz_1e21_V_per_m2": 2.75, "asymmetry": 0.08, "isotope": "2H", "quadrupole_coupling_size_MHz": 0.19, "highest_NQR_line_MHz": 0.147}}}, "ground_state": {"method": "r²SCAN+rVV10", "program": "dft", "energy_above_hull_meV_per_atom": 303, "magnetic_order": "ferromagnetic", "kind_of_order_is_decided_in_this_method": false}, "notes_on_the_results": {"notes": ["By Löwdin's projections, Cu's d orbitals hold 9.30 electrons, and dxy + dx²−y² − (dxz + dyz)/2 − dz² is −0.57, with z along the axis of Vzz. These counts move charge from anions to cations, so they compare only between sites with like neighbours, and to about 0.03 electron. A positive imbalance makes Vzz more positive, but uneven p orbitals, which aren't counted, often outweigh it.", "Where the asymmetry is near 1, Vzz's sign and axis say little.", "The remaining notes are on the crystal's structure and ground state.", "Its volume ends 6% smaller than in the measured structure from which it began. The calculation leaves out thermal and zero-point expansion.", "The magnetic order is undecided, since the lowest states are too close to rank with confidence."]}, "run_times": {"this_property": ["r²SCAN+rVV10 single point with electric field gradients (50 atoms, 96 k-points, spin-polarised): 64 s on 16 vCPUs (AMD EPYC).", "r²SCAN+rVV10 single point (50 atoms, 96 k-points, spin-polarised): 88 s on 16 vCPUs (AMD EPYC).", "Together these used 41 vCPU-minutes."]}}